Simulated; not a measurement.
{"formula": "RbK5O2Cl2", "space_group": "Amm2", "property": "band gap", "method": {"name": "HSE06, without phonons or spin–orbit coupling, but for the values that name the coupling", "program": "dft", "known_error": "In our tests on 150 semiconductors to which it gave 1 to 4 eV, HSE06 missed the measured gap by 0.3 eV on average, and was up to about 1 eV too narrow in ionic ones."}, "values": {"band_gap_eV": 2.32, "gap_type": "direct", "valence_top_at": "Γ", "conduction_bottom_at": "Γ", "least_direct_gap_eV": 2.32, "band_gap_with_spin_orbit_eV": 2.32}, "structure": {"cell": {"a": 5.219, "b": 10.276, "c": 9.992}, "sites": [["Rb", "2a", 0, 0, 0], ["K", "2a", 0, 0, 0.3758], ["K", "4d", 0, 0.1868, 0.6992], ["K", "4e", 0.5, 0.2435, 0.4479], ["O", "4d", 0, 0.239, 0.4483], ["Cl", "2b", 0.5, 0, 0.2003], ["Cl", "2b", 0.5, 0, 0.7275]], "relaxed_in": "r²SCAN+rVV10", "starting_structure": "a calculated one, made by putting other elements into a structure from the Materials Project or the Crystallography Open Database and relaxing it with the learned potential PET-OMat"}, "ground_state": {"method": "r²SCAN+rVV10", "program": "dft", "energy_above_hull_meV_per_atom": 38, "band_gap_eV": 1.41, "magnetic_order": "none"}, "notes_on_the_results": {"notes": ["Spin–orbit coupling doesn't change the gap in r²SCAN on this structure, and so is taken not to change HSE06's."]}, "run_times": {"this_property": ["HSE06 single point with band energies (10 atoms, 54 k-points, bands at 4 k-points): 13 s on 16 vCPUs (Intel Xeon).", "r²SCAN single point, 2 runs (10 atoms): 10 s (48 k-points) and 20 s (144 k-points) on 4 vCPUs (Intel Xeon).", "r²SCAN single point with band energies, 2 runs (10 atoms, 48 k-points): 9 s (bands at 4 k-points) and 30 s (bands at 67 k-points) on 4 vCPUs (Intel Xeon).", "r²SCAN+SOC single point with band energies (10 atoms, 48 k-points, with a search for the band edges over many further k-points): 13 s on 16 vCPUs (AMD EPYC).", "Together these used 12 vCPU-minutes.", "Of these, the runs added for a study of the band edges with spin–orbit coupling (methods run: r²SCAN, r²SCAN+SOC) used 8.1 vCPU-minutes.", "A calculation may also rest on runs that weren't added for it."]}}